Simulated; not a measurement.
{"material": "amorphous SiO₂/largely crystalline HfO₂ with an oxide layer of 75% Be and 25% Sr", "family": "dipole layers between amorphous silica and largely crystalline hafnia", "design": {"dopant": "Be", "codopant": "Sr", "share": 25}, "added_cations_1e14_per_cm2": {"Be": 5.44, "Sr": 1.81}, "method": "Learned potentials made this structure. NEP89 quenched the two films, and PET-MAD relaxed them, and then, with every mass set to 25 u, melted the middle of the stack at 5000 K, held it at 3200 K for 4.5 ps, cooled it to 1400 K in 9 ps and then to 100 K, and relaxed it. r²SCAN at 500 eV (PAW, Γ point, dipole correction) then relaxed it for up to 12 steps, towards 0.12 eV/Å. Atoms tagged 0 stayed where the potentials put them, and those tagged 2 moved as one body. The undoped stacks' and crystalline oxides' values were calculated beforehand in the DFT code, with the same PAW files. A threshold shift is the vacuum step of a blank, which is the same stack with a layer of HfO₂, less this stack's.", "check_against_measurements": "This method missed its check: for six elements, differences between mean shifts were 0.32 V off, where 0.25 was allowed and predicting no change gives 0.44. That supports a large change's direction, and not its size. The other quantities are unchecked. No measured shift was compared for Be. Measured with Sr alone, in other stacks: the most negative of five caps of unknown dose (Kirsch et al., Applied Physics Letters, 2008), whose shifts were 0.25 to 0.6 V in size (Sivasubramani et al., VLSI Symposium 2007).", "limits": "There is no silicon channel, gate metal or fixed charge, and the layer was put at the interface by hand. The potentials have no explicit long-range electrostatics. PET-MAD's energies favour large dipoles more than r²SCAN's do, so it probably exaggerates differences between layers. The slab's free faces can set its gap. The melt's height is fixed by an assumed volume for each oxide, which the added thickness mostly repeats.", "note": "This is one small glass. Its step scatters from glass to glass by 0.6 to 1.2 V, depending on the layer, so only the mean of many is a prediction. A state's shares are as the DFT code divides it among the atoms, and another division would give other shares.", "zero_of_the_shifts": "The blank only adds HfO₂ to HfO₂, which should shift nothing, yet its vacuum step lies 0.26 ± 0.05 V from that of the stack with no layer, for an unknown cause. So the zero of these shifts is unsure by about that much, and those from the blank were mostly more negative than the measured ones.", "threshold_shift_of_all_cells_V": {"mean": -0.321, "standard_error": 0.072, "cells": 128, "mean_from_the_stack_with_no_layer": -0.056}, "r2SCAN": {"vacuum_step_hafnia_less_silica_eV": -1.337, "slab_gap_eV": 4.259, "highest_filled_state_shares": {"O": 0.94, "Si": 0.04, "Hf": 0.0, "Be": 0.01, "Sr": 0.0}, "lowest_empty_state_shares": {"O": 0.46, "Si": 0.0, "Hf": 0.52, "Be": 0.01, "Sr": 0.0}, "threshold_shift_V": -0.251, "largest_force_left_eV_per_angstrom": 0.114, "dopants": {"Be": {"effective_coordination_number": 3.19, "oxygen_bond_angstrom": 1.597, "share_of_its_oxygens_on_Si": 0.61, "share_of_its_oxygens_on_Hf": 0.44}, "Sr": {"effective_coordination_number": 6.37, "oxygen_bond_angstrom": 2.593, "share_of_its_oxygens_on_Si": 0.71, "share_of_its_oxygens_on_Hf": 0.5}}, "Si_O_Si_bridges": 40, "oxygens_on_one_Si": 16, "O_O_bonds": 0}, "structure_from_the_learned_potentials": {"cell_angstrom": [10.5, 10.5, 28.0], "elements": "O Si O O Si O O O O O O O Si Si O O Si Si O O Si O O O O O O Si Si O Si Si O Si Si Si O Si O O O Si Si O O O O O Si Si O O Si Si O O O O O O Si O O O O Si O O O O Si O O O O Hf O O Hf O O O O O O O Hf O O O O O O Hf O O O O Hf O O O Hf Hf O O Hf Hf O O O O O O O O Hf O Hf O Hf Hf O Hf O Hf O Hf O Hf Hf O Hf O O Hf O Hf Hf O O Hf O Hf O O Be Be Be O O O O Sr Sr Be Be Be O O", "tags": "1110101000100111000001001001111110110001010111110001001000010100101100101222221122111122212121221122121111222111111212221222212121112121222112111111111111111111", "positions_angstrom": [[3.054, 5.586, 10.226], [1.491, 2.178, 14.161], [7.196, 2.532, 11.744], [10.174, 3.996, 5.27], [4.291, 3.321, 14.222], [6.128, 1.006, 5.748], [5.315, 1.489, 10.015], [4.032, 7.667, 8.371], [0.287, 7.834, 7.586], [8.171, 8.088, 7.935], [6.241, 0.066, 11.848], [9.475, 1.37, 5.661], [5.433, 10.312, 6.642], [3.625, 4.128, 9.647], [9.837, 8.957, 9.9], [8.901, 0.24, 11.935], [9.619, 8.668, 8.335], [2.504, 10.096, 6.904], [2.319, 4.42, 5.648], [2.261, 8.677, 6.101], [0.765, 8.012, 6.041], [7.161, 7.082, 10.144], [1.303, 0.606, 6.531], [10.314, 9.224, 5.43], [8.964, 8.163, 12.093], [5.412, 8.695, 6.324], [7.575, 3.194, 5.572], [2.016, 6.635, 10.909], [4.851, 0.239, 10.998], [2.365, 6.581, 12.488], [7.943, 6.991, 11.612], [7.564, 1.019, 11.435], [10.114, 4.051, 9.872], [4.936, 7.294, 7.067], [7.228, 6.623, 14.524], [10.168, 5.066, 11.13], [6.409, 2.52, 7.874], [6.594, 1.3, 8.935], [6.242, 6.45, 7.514], [5.124, 4.125, 10.33], [8.523, 5.543, 8.494], [9.785, 9.437, 11.445], [10.264, 0.127, 6.315], [7.878, 0.976, 9.793], [0.483, 4.545, 12.378], [3.377, 0.606, 11.596], [6.88, 6.967, 12.877], [1.492, 1.684, 12.615], [9.132, 2.937, 5.978], [0.816, 5.0, 5.902], [6.099, 10.469, 8.125], [2.368, 8.101, 10.374], [6.217, 2.586, 6.249], [9.75, 4.507, 8.367], [0.469, 6.378, 10.552], [9.269, 3.171, 7.582], [0.504, 5.069, 7.5], [4.152, 6.164, 6.19], [0.719, 6.55, 5.338], [4.626, 9.348, 10.212], [3.755, 4.588, 6.421], [7.27, 5.024, 14.518], [2.544, 9.824, 8.496], [3.454, 4.271, 7.985], [0.702, 9.606, 12.157], [7.463, 6.754, 8.507], [5.391, 3.48, 15.436], [3.465, 4.729, 14.176], [3.888, 0.28, 6.501], [4.923, 3.544, 5.922], [3.396, 8.759, 9.356], [9.679, 10.195, 7.778], [1.41, 0.847, 18.637], [2.725, 2.397, 20.71], [10.499, 2.389, 20.905], [4.129, 7.638, 21.2], [2.757, 0.64, 22.661], [8.009, 0.641, 22.662], [2.401, 2.607, 18.684], [5.02, 0.617, 15.73], [10.493, 5.885, 20.909], [8.003, 4.14, 22.676], [0.63, 6.524, 15.095], [3.844, 4.183, 19.137], [0.965, 3.562, 14.705], [3.55, 2.565, 17.146], [9.376, 4.136, 21.201], [2.753, 4.137, 22.671], [0.318, 0.634, 22.72], [4.909, 3.202, 12.755], [2.716, 5.883, 20.713], [6.221, 5.928, 18.078], [7.966, 5.883, 20.715], [8.166, 5.8, 18.469], [7.976, 2.399, 20.715], [10.5, 9.384, 20.901], [3.937, 7.625, 19.053], [3.784, 5.825, 17.066], [1.467, 2.388, 22.293], [8.006, 7.636, 22.666], [9.576, 5.464, 17.041], [5.564, 7.643, 22.73], [5.124, 7.429, 17.203], [1.534, 5.296, 13.898], [0.942, 1.027, 15.182], [9.091, 4.111, 19.102], [4.129, 4.14, 21.2], [6.718, 2.391, 22.297], [5.246, 9.388, 20.908], [7.269, 3.878, 17.052], [6.374, 8.948, 17.98], [9.522, 9.564, 16.86], [8.904, 7.583, 18.99], [9.807, 2.577, 17.245], [9.251, 0.661, 19.077], [0.314, 7.637, 22.725], [5.093, 3.932, 17.491], [5.569, 0.64, 22.723], [9.381, 7.634, 21.197], [5.562, 4.14, 22.729], [8.279, 9.446, 18.413], [4.135, 0.641, 21.196], [2.754, 7.636, 22.668], [6.713, 5.889, 22.3], [5.25, 2.392, 20.908], [7.994, 2.366, 18.409], [5.242, 5.891, 20.914], [2.567, 9.306, 18.523], [2.724, 9.387, 20.712], [2.475, 5.991, 18.603], [0.093, 0.7, 17.135], [5.914, 2.321, 18.416], [1.466, 9.384, 22.293], [1.255, 4.255, 18.304], [7.976, 9.387, 20.713], [3.112, 0.105, 15.477], [0.312, 4.135, 22.727], [9.386, 0.636, 21.195], [6.716, 9.388, 22.295], [3.985, 0.442, 19.042], [1.435, 7.628, 18.489], [1.462, 5.884, 22.297], [1.66, 9.818, 16.722], [5.463, 0.374, 17.58], [2.637, 9.766, 13.845], [7.464, 0.668, 17.418], [2.541, 1.968, 11.409], [6.902, 4.016, 15.531], [9.75, 6.291, 15.756], [8.694, 5.568, 11.572], [2.732, 2.967, 10.306], [3.166, 2.112, 14.504], [5.978, 7.214, 15.39], [0.177, 8.852, 14.584], [4.757, 5.752, 12.236], [10.224, 4.1, 17.709], [2.047, 10.407, 12.529], [5.755, 3.068, 11.411], [3.978, 9.182, 16.955], [8.647, 7.183, 15.069]]}, "structure_after_r2SCAN": {"cell_angstrom": [10.5, 10.5, 28.0], "elements": "O Si O O Si O O O O O O O Si Si O O Si Si O O Si O O O O O O Si Si O Si Si O Si Si Si O Si O O O Si Si O O O O O Si Si O O Si Si O O O O O O Si O O O O Si O O O O Si O O O O Hf O O Hf O O O O O O O Hf O O O O O O Hf O O O O Hf O O O Hf Hf O O Hf Hf O O O O O O O O Hf O Hf O Hf Hf O Hf O Hf O Hf O Hf Hf O Hf O O Hf O Hf Hf O O Hf O Hf O O Be Be Be O O O O Sr Sr Be Be Be O O", "tags": "1110101000100111000001001001111110110001010111110001001000010100101100101222221122111122212121221122121111222111111212221222212121112121222112111111111111111111", "positions_angstrom": [[3.084, 5.565, 10.246], [1.486, 1.981, 14.084], [7.224, 2.525, 11.678], [10.174, 3.996, 5.27], [4.289, 3.055, 14.04], [6.128, 1.006, 5.748], [5.33, 1.504, 10.033], [4.032, 7.667, 8.371], [0.287, 7.834, 7.586], [8.171, 8.088, 7.935], [6.252, 0.061, 11.844], [9.475, 1.37, 5.661], [5.433, 10.312, 6.642], [3.626, 4.109, 9.631], [9.822, 8.913, 9.901], [8.911, 0.213, 11.923], [9.619, 8.668, 8.335], [2.504, 10.096, 6.904], [2.319, 4.42, 5.648], [2.261, 8.677, 6.101], [0.765, 8.012, 6.041], [7.161, 7.064, 10.135], [1.303, 0.606, 6.531], [10.314, 9.224, 5.43], [8.938, 8.13, 12.094], [5.412, 8.695, 6.324], [7.575, 3.194, 5.572], [2.061, 6.617, 10.942], [4.866, 0.219, 10.992], [2.371, 6.504, 12.529], [7.957, 6.934, 11.578], [7.587, 1.004, 11.419], [10.149, 4.031, 9.85], [4.936, 7.294, 7.067], [7.251, 6.321, 14.418], [10.212, 5.026, 11.114], [6.409, 2.52, 7.874], [6.594, 1.3, 8.935], [6.242, 6.45, 7.514], [5.139, 4.098, 10.273], [8.523, 5.543, 8.494], [9.764, 9.399, 11.435], [10.264, 0.127, 6.315], [7.88, 0.939, 9.774], [0.49, 4.448, 12.361], [3.358, 0.539, 11.514], [6.9, 6.808, 12.826], [1.459, 1.579, 12.519], [9.132, 2.937, 5.978], [0.816, 5.0, 5.902], [6.099, 10.469, 8.125], [2.432, 8.086, 10.42], [6.217, 2.586, 6.249], [9.75, 4.507, 8.367], [0.516, 6.352, 10.58], [9.269, 3.171, 7.582], [0.504, 5.069, 7.5], [4.152, 6.164, 6.19], [0.719, 6.55, 5.338], [4.675, 9.351, 10.165], [3.755, 4.588, 6.421], [7.256, 4.722, 14.34], [2.544, 9.824, 8.496], [3.454, 4.271, 7.985], [0.696, 9.517, 12.114], [7.463, 6.754, 8.507], [5.396, 3.152, 15.247], [3.51, 4.486, 14.038], [3.888, 0.28, 6.501], [4.923, 3.544, 5.922], [3.409, 8.761, 9.357], [9.679, 10.195, 7.778], [1.399, 0.43, 18.469], [2.694, 1.964, 20.505], [10.468, 1.956, 20.7], [4.098, 7.205, 20.995], [2.726, 0.207, 22.456], [7.978, 0.208, 22.456], [2.379, 2.198, 18.486], [5.06, 0.252, 15.543], [10.462, 5.452, 20.704], [7.972, 3.706, 22.47], [0.687, 6.286, 15.101], [3.818, 3.753, 18.926], [1.001, 3.365, 14.668], [3.532, 2.109, 16.949], [9.345, 3.703, 20.995], [2.722, 3.704, 22.465], [0.288, 0.201, 22.514], [4.852, 2.92, 12.567], [2.686, 5.45, 20.508], [6.175, 5.506, 17.892], [7.936, 5.45, 20.51], [8.131, 5.364, 18.273], [7.945, 1.966, 20.509], [10.469, 8.95, 20.696], [3.908, 7.205, 18.858], [3.742, 5.418, 16.872], [1.436, 1.955, 22.087], [7.975, 7.203, 22.46], [9.573, 5.059, 16.872], [5.534, 7.21, 22.525], [5.081, 7.031, 17.052], [1.587, 5.101, 13.868], [0.968, 0.792, 15.073], [9.069, 3.688, 18.907], [4.098, 3.707, 20.994], [6.687, 1.958, 22.092], [5.215, 8.955, 20.703], [7.275, 3.501, 16.864], [6.369, 8.52, 17.793], [9.522, 9.162, 16.665], [8.875, 7.149, 18.781], [9.786, 2.172, 17.058], [9.244, 0.233, 18.871], [0.284, 7.204, 22.52], [5.083, 3.526, 17.296], [5.538, 0.207, 22.517], [9.35, 7.201, 20.992], [5.531, 3.706, 22.524], [8.275, 9.012, 18.209], [4.104, 0.208, 20.991], [2.723, 7.203, 22.462], [6.682, 5.456, 22.095], [5.219, 1.959, 20.702], [7.979, 1.945, 18.21], [5.212, 5.458, 20.709], [2.551, 8.916, 18.315], [2.693, 8.954, 20.507], [2.432, 5.584, 18.401], [0.077, 0.302, 16.972], [5.914, 1.918, 18.211], [1.435, 8.951, 22.087], [1.232, 3.84, 18.109], [7.945, 8.954, 20.508], [3.127, -0.141, 15.335], [0.281, 3.702, 22.521], [9.355, 0.203, 20.99], [6.685, 8.955, 22.089], [3.978, 0.026, 18.847], [1.422, 7.235, 18.288], [1.431, 5.45, 22.091], [1.653, 9.453, 16.505], [5.468, -0.05, 17.387], [2.698, 9.58, 13.677], [7.462, 0.244, 17.23], [2.526, 1.906, 11.344], [6.905, 3.694, 15.347], [9.785, 5.992, 15.677], [8.741, 5.536, 11.53], [2.731, 2.943, 10.278], [3.166, 1.873, 14.367], [5.972, 6.861, 15.26], [0.221, 8.542, 14.436], [4.792, 5.621, 12.221], [10.203, 3.692, 17.51], [2.062, 10.288, 12.422], [5.74, 2.935, 11.251], [3.973, 8.81, 16.768], [8.668, 6.847, 14.981]]}, "run_times": ["melt and quench of 2 cells with the learned potential PET-MAD, 64 runs (160 atoms): 2,404 to 5,234 s each on 4 vCPUs (AMD EPYC, Intel Xeon).", "r²SCAN relaxation, 128 runs (160 atoms): 104 to 851 s each on 16 vCPUs (AMD EPYC, Intel Xeon).", "HSE06 single point, 4 runs (160 atoms): 372 to 573 s each on 16 vCPUs (AMD EPYC, Intel Xeon)."]}